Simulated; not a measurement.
{"formula": "YScRu", "space_group": "I4mm", "property": "Mössbauer parameters", "of": {"nucleus": "99Ru"}, "method": {"name": "r²SCAN", "program": "dft", "known_error": "In our tests its isomer shifts missed 11 measured ones by 0.06 mm/s on average, of a range of 1.9."}, "notes": ["The parameters are for atoms at rest. Velocities are for the γ ray of 89.4 keV. The coupling is eQVzz, for the excited level's tabulated quadrupole moment Q of +231 mb (Stone, IAEA, INDC(NDS)-0833, 2021).", "The isomer shift is against Ru metal, from the density at the nucleus by a straight line that is fitted to the measured shifts of 11 sites. Four of those are complex ions, which we calculated in salts of our own choice. We haven't compared this nucleus's calculated couplings with measured ones."], "caution": "The crystal's structure or ground state is in some doubt; see the notes after the results.", "values": {"sites": {"Ru": {"isomer_shift_mm_per_s": 0.01, "quadrupole_coupling_mm_per_s": 0.5, "Vzz_1e21_V_per_m2": 6.44, "asymmetry": 0, "Vzz_axis": "along c"}}}, "structure": {"cell": {"a": 3.312, "c": 12.3}, "sites": [["Y", "2a", 0, 0, 0], ["Sc", "2a", 0, 0, 0.2573], ["Ru", "2a", 0, 0, 0.6419]], "relaxed_in": "r²SCAN", "starting_structure": "a calculated one from the Alexandria database"}, "ground_state": {"method": "r²SCAN", "program": "dft", "energy_above_hull_meV_per_atom": 51, "magnetic_order": "none"}, "notes_on_the_results": {"notes": ["By Löwdin's projections, Ru's d orbitals hold 7.54 electrons, and dxy + dx²−y² − (dxz + dyz)/2 − dz² is −0.11, with z along the axis of Vzz. These counts move charge from anions to cations, so they compare only between sites with like neighbours, and to about 0.03 electron. A positive imbalance makes Vzz more positive, but uneven p orbitals, which aren't counted, often outweigh it.", "The remaining notes are on the crystal's structure and ground state.", "Another structure of this formula, one from Alexandria in space group P-62m, lies 8 meV per atom below the crystal."]}, "run_times": {"this_property": ["r²SCAN single point with electric field gradients (3 atoms, 15,552 k-points): 11 s on 16 vCPUs (AMD EPYC).", "r²SCAN single point with electric field gradients (3 atoms, 6,561 k-points): 44 s on 4 vCPUs (Intel Xeon).", "r²SCAN single point (3 atoms, 3,087 k-points): 21 s on 4 vCPUs (Intel Xeon).", "Together these used 7.3 vCPU-minutes."]}}